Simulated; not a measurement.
{"formula": "KBi4F13", "space_group": "I-4", "property": "point defect", "of": {"defect": "Zr on Bi's site"}, "method": {"name": "HSE06 supercell at one k-point, with the atoms held where r²SCAN left them after a search in PBEsol, and corrected for its size", "program": "VASP 6.6.1, with our DFT code for the band gap and the permittivities, and pydefect 0.10.1 for the correction"}, "notes": ["Charges from +1 to −1 were calculated, in a supercell of 72 atoms whose images lie 11.1 Å apart. There, at one mean-value k-point, away from Γ, VASP relaxed 13 defect structures with PBEsol, and then, with r²SCAN, the best at each charge that the defect held. A relaxation stops, often at its first step in the second functional, once it is predicted to gain under 4 meV more in the first or 8 meV in the second, and that gain is counted. One that runs out of steps may have up to 50 meV left. The size correction (after Kumagai and Oba) uses a static permittivity of 19 to 31 by axis.", "Each charge's spin was chosen at a k-point that splits degenerate levels, and in PBEsol unless another came close there, so a higher one may be the true one. Only the nearest neighbours are listed, so longer bonds may be left out.", "In such a compound of Bi, HSE06's gap may be too wide as well as too narrow, and the levels' depths err with it.", "The remaining notes are on the crystal's structure and ground state.", "Without spin–orbit coupling, the gap in r²SCAN of a compound of Pb, Bi or Po can be far wider than the real one, as it is in PbTe and Bi₂Te₃.", "With spin–orbit coupling a gap in r²SCAN is usually too narrow, so it needn't be nearer the real one than the gap without."], "caution": "Some of these results are doubtful; see the notes after them.", "values": {"host_band_gap_eV": 6.61, "stable_charges": null, "transition_levels": [{"charges": "+1/-1", "above_valence_band_eV": null, "below_conduction_band_eV": null}]}, "structure": {"cell": {"a": 9.131, "c": 6.227}, "sites": [["K", "2a", 0, 0, 0], ["Bi", "8g", 0.0552, 0.2998, 0.5072], ["F", "2c", 0, 0.5, 0.25], ["F", "8g", 0.0636, 0.3579, 0.893], ["F", "8g", 0.0879, 0.8561, 0.6723], ["F", "8g", 0.118, 0.7664, 0.2759]], "relaxed_in": "r²SCAN", "starting_structure": "a guess, made by putting other elements into another crystal's structure, and relaxing or resizing it with learned potentials"}, "ground_state": {"method": "r²SCAN", "program": "our DFT code", "energy_above_hull_meV_per_atom": 0, "magnetic_order": "none"}, "notes_on_the_results": {"notes": ["VASP then ran HSE06 on three of the defect's structures and on the perfect cell, with the atoms held. Those are the states that were stable in r²SCAN or might become so, with any other spin that lay lowest in PBEsol but that neither of the two could hold, and the hybrid hasn't tested any other charge. The valence-band top is the perfect cell's highest level, moved by r²SCAN's step from its k-point to the true top, and the gap of 6.6 eV is HSE06's by our DFT code. These values leave out spin–orbit coupling, which narrows the ground state's gap by 0.80 eV.", "The study in r²SCAN has these doubts. At a charge of −1, but for the move of the conduction-band bottom to HSE06's, electrons are bound hardly more deeply than in the perfect crystal, if at all, and may lie on the host. So that charge isn't counted. Whether a charge more negative than +1 is stable isn't known, since that turns on an energy that this method can't give. The hybrid ran only on its structures, so a level beside a charge of −1 isn't settled here either.", "As the Fermi level rises through the gap, the defect's charge seems to go from +1 to −1. (+1/−1) isn't settled, and came out 5.17 eV above the valence-band top and 1.44 eV below the conduction-band bottom. It takes more than one electron at once (negative U), and there the charge 0 lies 0.39 eV higher.", "Counting from the valence-band top, the study from r²SCAN's energies, in the same gap, has (+1/−1) at 5.18 eV. Not all of that study's levels are settled.", "At a charge of +1, it has 8 F at 2.06 to 2.24 Å, where Bi had 7 F at 2.19 to 2.61 Å, and lies 0.3 Å off the site. At a charge of −1, it has 8 F at 1.96 to 2.51 Å, where Bi had 7 F at 2.19 to 2.61 Å, and one F atom has moved 1.5 Å off its site.", "At a charge of −1 at least one starting structure didn't settle, or rearranged the whole cell, and is left out. Where Zr has a partly filled d or f shell, its levels are less sure, since its structures and spins come from semilocal functionals, and a hybrid too can misplace such a shell."], "on_the_method": {"known_error": "Twenty donors' levels were 0.13 eV from measured ones on average, but the eight deeper than 0.1 eV were 0.3 off and the worst 1.2."}}, "run_times": {"this_property": ["Our DFT code, HSE06 single point with band energies (18 atoms, 3×3×3 k-mesh, bands at 3 k-points): 64 s on 16 vCPUs (Intel Xeon).", "Our DFT code, r²SCAN single point with band energies (18 atoms, 5×5×5 k-mesh, bands at 4 k-points): 26 s on 4 vCPUs (Intel Xeon).", "Our DFT code, r²SCAN DFPT Γ-point phonons, permittivity and Born charges with their ground state (18 atoms, 32 k-points, further k-points of its own for the field's response): 33 s on 16 vCPUs (AMD EPYC).", "pydefect, finite-size charge corrections, 13 runs: 2 to 4 s each on 4 vCPUs, summing to 35 s.", "Its runs, timed or not, include those on the perfect crystal, and the semilocal search for the defect's structures."]}}